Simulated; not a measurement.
{"formula": "Li3LuI6", "space_group": "C2", "property": "orbital make-up of the electronic states", "method": {"name": "r²SCAN+rVV10, with Löwdin's projections of the states", "program": "our DFT code", "known_error": "In our tests on 61 crystals, our DFT code and VASP agreed within 0.05 eV on a centre and 1 point on a share nine times in ten, but another choice of orbitals often changes a share by 10 to 60% of itself, and typically moves a centre by 0.1 eV, or by 0.3 for an early metal's d and 0.7 for a metal's p."}, "notes": ["Our DFT code projects the states on free atoms' orbitals, made orthogonal by Löwdin's method, and our own script averages over energy, so counts and shares are approximate.", "A shell's centre is the mean energy of the middle 80% of its filled states, over all its element's atoms, and its marks are the means around their 10% and 90% points. Its count includes its share of the bonds, so a formally empty shell has one too.", "Energies are from the valence-band top, and states are counted down to −12 eV, or −17 for Lu 5d and I 5p. A shell may have gaps between its marks, so its centre is a mean and needn't be a level. Weight in a distant band can pull a mark far out, and the centre too.", "The shares of the highest filled and the lowest empty state are means over any states that are degenerate with them. Those within 0.3 eV can differ, since a flatter band nearby can outweigh that state.", "The rest of the states lies in shells that aren't named, such as most elements' outer s, or in no orbital, as between the atoms. Most metals' empty p shells aren't projected on, so their neighbours' counts and shares take in part of that weight.", "The d shell of Lu is wide enough to take in part of the neighbours' states, so its weight in the filled states can be too high.", "r²SCAN puts Lu's filled 4f levels too high, so their centre is too shallow.", "These states are calculated without spin–orbit coupling, which would split I 5p and Lu 4f.", "The remaining notes are on the crystal's structure and ground state.", "The gap of a halide in r²SCAN+rVV10 is typically 25 to 35% too narrow, by our tests.", "With spin–orbit coupling a gap in r²SCAN+rVV10 is usually too narrow, so it needn't be nearer the real one than the gap without."], "structure": {"cell": {"a": 7.339, "b": 12.68, "c": 7.351, "beta": 109.27}, "sites": [["Li", "2a", 0, 0, 0], ["Li", "2a", 0, 0.3426, 0], ["Li", "2b", 0, 0.5139, 0.5], ["Lu", "2a", 0, 0.67, 0], ["I", "4c", 0.2426, 0.504, 0.2522], ["I", "4c", 0.2482, 0.167, 0.2435], ["I", "4c", 0.2482, 0.8363, 0.2433]], "relaxed_in": "r²SCAN+rVV10", "starting_structure": "a calculated one, made by putting other elements into a structure from the Materials Project or the Crystallography Open Database and relaxing it with the learned potential PET-OMat"}, "values": {"filled_shells": {"Lu 5d": {"electrons_per_atom": 1.9, "centre_eV": null, "lower_mark_eV": null, "upper_mark_eV": -1.0}, "Lu 4f": {"electrons_per_atom": 14.0, "centre_eV": -4.28, "lower_mark_eV": -4.3, "upper_mark_eV": -4.3}, "I 5p": {"electrons_per_atom": 5.5, "centre_eV": -1.44, "lower_mark_eV": -2.8, "upper_mark_eV": -0.3}}, "shares_within_0.3_eV_of_the_valence_band_top_percent": {"I 5p": 98, "Lu 5d": 1, "the rest": 1}, "shares_within_0.3_eV_of_the_conduction_band_bottom_percent": {"Lu 5d": 78, "I 5p": 9, "the rest": 13}, "shares_of_the_highest_filled_state_percent": {"I 5p": 99, "the rest": 1}, "shares_of_the_lowest_empty_state_percent": {"Lu 5d": 76, "I 5p": 8, "the rest": 16}}, "ground_state": {"method": "r²SCAN+rVV10", "program": "our DFT code", "energy_above_hull_meV_per_atom": 2, "magnetic_order": "none"}, "notes_on_the_results": {"notes": ["Part of Lu 5d lies far down, among the s bands, which pull its lower mark down to −11.5 eV, and can pull its centre too, which comes out at −2.95 eV, so neither is given as a value."]}, "run_times": {"this_property": ["Our DFT code, r²SCAN+rVV10 single point with density of states (10 atoms, 4×4×4 k-mesh, 648-point k-mesh for the density of states): 82 s on 16 vCPUs (Intel Xeon)."]}}